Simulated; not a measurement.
{"material": "amorphous Sb₃₈Ge₇Te₅₅", "family": "selector and phase-change alloys", "design": {"base": "Te", "second": "Sb", "second_percent": 38, "third": "Ge", "third_percent": 7, "fourth": null, "fourth_percent": 0}, "nominal_atomic_percent": {"Ge": 7.0, "Sb": 38.0, "Te": 55.0}, "method": "One cell of this glass, which learned potentials quenched from the melt and DFT then relaxed. One cell's values scatter about the glass's. The melts were cooled under a load, which was chosen to bring six trial glasses near their measured densities. So fast a quench leaves more disorder than a real glass has, and the composition may really crystallise or unmix. VASP then calculated the cells in r²SCAN+rVV10 at one k-point, without spin. A cell counts as relaxed if no force is over 0.15 eV/Å. A learned potential proposes how the ions follow a strain or a field, and directions in which it slides are pinned. That can leave one cell's modulus a fifth too high. The moduli are Voigt's averages, an upper bound. Neighbours are counted within 0.4 Å of the sum of their covalent radii but not across four-membered rings, and their means are over the atoms. The mean bond length averages each kind of bond's median. The formation energy is from the elements' crystals and molecules, whose runs had their own cutoff and k-meshes, with no correction. The electrons' responses are plain r²SCAN's. The spectrum is of independent electrons on a finer mesh, with the empty bands raised by HSE06's shift. Tauc's line is fitted where α is 100,000 to 400,000 per cm. The index is at 1550 nm, from that spectrum alone. The index leaves out the defects' absorption, below the Tauc gap or under 0.25 eV in r²SCAN. A nearly gapless cell's index can be a fifth from the others'.", "check_against_measurements": {"summary": "Against measurements on chalcogenide films and glasses, this method's mean error, and its root-mean-square error in a change, were: density 3% low and 4% (32 cases, and 1 with no value); Young's modulus 14% low and 20% (32 cases); index 7% high and 11% (18 cases); dielectric constant κ 4% high and 24% (8 cases, and 2 with no value); Tauc gap 22% low and 29% (27 cases). Over amorphous materials of all sorts, they were 1% high and 2% for 50 bond lengths, and 1% high and 13% for 53 coordination numbers. Between like materials the Tauc gap did no better than predicting no change. There were too few cases to judge dielectric constant κ. No formation energy or thermal conductivity was compared.", "properties": {"density": {"bar": "met", "least_change_taken_as_resolved": "10%"}, "Young's modulus": {"bar": "missed, with an error in a change of 20%, against a bar of 13% and 44% for predicting no change", "least_change_taken_as_resolved": "22%"}, "refractive index": {"bar": "missed, with an error in a change of 11%, against a bar of 3.5% and 22% for predicting no change", "least_change_taken_as_resolved": "13%"}, "mean bond length": {"bar": "missed, with an error in a change of 2.7% among films, against a bar of 2% and 22% for predicting no change", "least_change_taken_as_resolved": "4%"}, "mean coordination number": {"bar": "missed, with an error in a change of 13% (15% among films), against a bar of 10% and 69% for predicting no change", "least_change_taken_as_resolved": "17%"}}, "failed": {"Tauc gap, between like materials": "an error in a change of 29%, against a bar of 9% and 24% for predicting no change"}}, "atoms_in_the_cell": {"Ge": 7, "Sb": 38, "Te": 55}, "density_g_per_cm3": 5.901, "youngs_modulus_gpa": 25.969, "mean_coordination": 2.72, "mean_bond_length_angstrom": 2.857, "formation_energy_ev_per_atom": 0.024, "static_dielectric_constant": 47.964, "refractive_index": 5.384, "tauc_gap_ev": 0.52, "bulk_modulus_gpa": 20.938, "shear_modulus_gpa": 10.04, "electronic_dielectric_constant": 22.298, "hse06_gap_between_levels_at_gamma_ev": 0.825, "failures": [], "structure_from_the_learned_potential": {"cubic_cell_side_angstrom": 14.933, "positions_angstrom": {"Ge": [[7.223, 11.446, 1.044], [13.647, 8.297, 11.847], [8.141, 6.856, 4.537], [8.719, 2.251, 11.928], [11.882, 14.001, 5.7], [3.852, 13.288, 10.039], [11.334, 8.119, 6.71]], "Sb": [[5.902, 8.143, 0.982], [14.049, 2.774, 5.201], [3.346, 6.741, 6.14], [11.53, 3.688, 14.397], [3.625, 5.317, 13.611], [11.874, 8.056, 13.827], [0.262, 6.529, 6.131], [0.705, 2.447, 7.653], [10.297, 1.292, 2.895], [14.351, 11.337, 6.307], [8.702, 11.178, 5.405], [6.033, 4.941, 8.768], [14.793, 14.279, 10.6], [5.243, 13.818, 5.988], [0.218, 0.7, 0.195], [11.741, 5.666, 3.231], [13.305, 12.309, 13.19], [2.101, 0.117, 6.565], [6.598, 1.238, 10.55], [9.377, 11.308, 13.098], [7.848, 14.642, 3.324], [8.309, 3.488, 2.556], [1.613, 13.378, 13.728], [12.256, 12.582, 7.952], [13.892, 7.11, 1.828], [4.209, 2.509, 1.666], [3.795, 13.592, 0.845], [7.336, 6.892, 13.738], [0.603, 4.769, 1.456], [10.15, 3.871, 9.091], [6.857, 12.027, 11.63], [13.052, 10.447, 3.858], [0.305, 3.554, 11.817], [1.591, 9.578, 9.854], [6.185, 0.566, 0.573], [3.218, 10.23, 6.462], [14.781, 12.44, 2.475], [3.436, 10.951, 2.008]], "Te": [[1.583, 12.962, 8.455], [1.451, 4.207, 4.265], [14.085, 4.774, 9.463], [0.469, 8.304, 3.88], [5.461, 14.818, 12.863], [3.1, 11.218, 11.658], [9.073, 4.516, 5.114], [9.906, 5.635, 0.829], [2.899, 6.716, 1.011], [10.862, 1.512, 5.683], [2.511, 0.468, 2.714], [10.788, 1.516, 10.516], [8.96, 4.808, 11.486], [6.304, 6.056, 2.881], [7.758, 2.683, 8.057], [14.131, 5.367, 13.633], [2.691, 2.704, 14.12], [13.752, 10.67, 10.725], [14.28, 14.474, 4.794], [2.336, 12.065, 4.432], [8.114, 13.971, 6.21], [5.395, 11.55, 7.703], [3.875, 7.675, 8.701], [4.638, 4.305, 6.37], [5.273, 11.002, 14.304], [10.758, 12.479, 3.798], [5.48, 7.906, 11.795], [4.573, 0.862, 7.882], [2.348, 0.379, 11.461], [12.876, 13.986, 0.895], [8.793, 13.308, 0.26], [8.195, 13.614, 9.718], [4.533, 3.453, 10.577], [14.164, 8.824, 7.732], [13.56, 1.364, 12.756], [7.138, 8.014, 6.634], [8.575, 9.251, 1.122], [6.196, 4.323, 14.195], [10.034, 8.617, 11.758], [4.752, 8.708, 4.585], [12.612, 5.311, 6.107], [7.168, 9.468, 10.288], [12.214, 6.703, 10.279], [12.905, 3.105, 1.976], [1.201, 7.589, 11.817], [11.9, 10.592, 0.064], [6.217, 1.847, 4.118], [10.241, 10.588, 7.802], [10.987, 13.189, 11.754], [6.132, 11.799, 3.367], [9.177, 1.742, 14.47], [10.296, 8.351, 4.106], [9.307, 6.967, 8.117], [0.932, 10.693, 0.406], [13.518, 0.872, 8.579]]}}, "structure_relaxed_by_dft": {"cubic_cell_side_angstrom": 15.066, "positions_angstrom": {"Ge": [[7.255, 11.454, 1.084], [13.826, 8.459, 11.861], [8.162, 6.772, 4.6], [8.897, 2.168, 12.174], [11.908, 14.06, 5.682], [3.708, 13.76, 9.897], [11.457, 8.266, 6.887]], "Sb": [[5.763, 8.156, 1.22], [14.488, 3.046, 5.376], [3.215, 6.806, 6.567], [11.711, 3.75, 14.535], [3.912, 5.283, 13.553], [12.115, 8.084, 13.896], [0.309, 6.933, 5.719], [0.858, 2.535, 7.877], [10.554, 1.393, 3.008], [14.408, 11.466, 6.269], [8.194, 11.267, 5.818], [5.907, 4.893, 9.012], [14.72, 14.552, 10.552], [5.37, 14.262, 5.74], [0.184, 0.578, 15.056], [11.904, 5.664, 3.588], [13.379, 12.447, 12.983], [2.044, 0.233, 6.575], [6.685, 1.181, 10.848], [9.495, 11.199, 13.263], [8.305, 14.585, 3.235], [8.511, 3.483, 2.611], [1.621, 13.299, 13.804], [12.298, 12.647, 7.94], [13.792, 7.311, 1.905], [4.152, 2.496, 1.675], [3.545, 13.699, 0.995], [7.454, 7.017, 14.214], [0.441, 5.0, 1.263], [10.258, 3.96, 9.335], [6.636, 11.919, 11.846], [13.093, 10.621, 3.757], [0.487, 3.663, 11.941], [1.74, 9.747, 9.783], [5.875, 0.369, 0.557], [3.391, 10.439, 6.546], [14.835, 12.63, 2.481], [3.45, 10.985, 2.101]], "Te": [[1.466, 13.167, 8.445], [1.569, 4.435, 4.15], [14.683, 5.124, 9.595], [0.601, 8.775, 3.493], [5.193, 14.887, 12.951], [3.639, 11.443, 11.34], [9.188, 4.451, 5.188], [10.044, 5.524, 1.065], [3.146, 6.915, 0.78], [10.989, 1.471, 5.837], [2.313, 0.546, 2.724], [10.792, 1.415, 10.499], [9.113, 4.76, 11.788], [6.249, 5.955, 3.023], [7.78, 2.834, 8.323], [14.406, 5.57, 13.642], [2.563, 2.892, 14.363], [13.632, 10.74, 10.634], [14.312, 14.497, 4.797], [2.407, 12.212, 4.556], [8.205, 14.166, 6.169], [5.723, 11.735, 7.589], [3.907, 7.851, 9.062], [4.259, 4.167, 6.74], [5.219, 10.89, 14.623], [10.715, 12.487, 3.909], [5.754, 7.779, 11.992], [4.523, 1.019, 7.81], [2.143, 0.458, 11.402], [13.001, 14.096, 0.816], [8.731, 13.36, 0.162], [8.04, 13.524, 9.979], [4.569, 3.33, 10.897], [14.531, 8.904, 7.736], [13.694, 1.506, 12.727], [7.174, 7.937, 6.716], [8.775, 9.371, 1.189], [6.375, 4.319, 14.481], [10.104, 8.531, 11.929], [4.613, 8.568, 4.771], [12.88, 5.206, 6.426], [7.35, 9.505, 10.461], [12.504, 6.691, 10.353], [13.346, 3.057, 1.748], [1.322, 8.054, 12.009], [11.918, 10.747, 14.85], [6.246, 1.517, 3.952], [10.267, 10.64, 7.892], [10.875, 13.266, 11.785], [6.114, 11.902, 3.401], [9.828, 1.541, 14.598], [10.495, 8.16, 4.244], [9.407, 6.982, 8.14], [0.944, 10.87, 0.314], [13.603, 1.075, 8.514]]}}, "run_times": ["melt and quench on a learned NEP in LAMMPS, and an anneal on PET-MAD-S 1.6, 6 runs (100 atoms): 843 to 2,086 s each on 4 vCPUs (AMD EPYC, Intel Xeon).", "r²SCAN+rVV10 relaxation in VASP, 4 runs (100 atoms): 835 to 1,449 s each on 16 vCPUs (AMD EPYC, Intel Xeon).", "r²SCAN response to a field in VASP, 3 runs (100 atoms): 2,217 to 10,781 s each on 16 vCPUs (AMD EPYC, Intel Xeon).", "r²SCAN+rVV10 force constants in VASP, 3 runs (100 atoms): 625 to 1,334 s each on 16 vCPUs (AMD EPYC, Intel Xeon).", "r²SCAN+rVV10 elastic constants in VASP, 4 runs (100 atoms): 1,023 to 2,519 s each on 16 vCPUs (AMD EPYC, Intel Xeon).", "HSE06 levels in VASP, 3 runs (100 atoms): 246 to 938 s each on 16 vCPUs (AMD EPYC).", "r²SCAN optical spectrum in VASP, 3 runs (100 atoms): 388 to 1,490 s each on 16 vCPUs (AMD EPYC, Intel Xeon)."]}